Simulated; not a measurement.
{"formula": "SrRuCuGe2", "space_group": "I-4m2", "property": "relaxed structure and formation energy", "method": {"name": "r²SCAN", "program": "dft", "known_error": "On alloys and other crystals with few anions or none in our tests, it missed measured formation enthalpies by 0.05 eV per atom and volumes by 1.5% on average. Its competing phases and elements may have used any of our builds. Put on one zero, their energies agreed within 0.13 meV per atom in nine of ten, but about one magnetic run in fifty ended in another state."}, "notes": ["A learned potential took the relaxation's first steps, and DFT finished it. No distortion of lower symmetry was looked for, except any that an order of spins or orbitals brings, so the crystal may be unstable against one.", "The hull is built from a list of measured and predicted phases of these elements, in the same method. Most of those were relaxed by a learned potential and then loosely by DFT, which in a few left the potential's cell as it was.", "In our tests the cohesive energies of 22 transition metals missed by 0.4 eV per atom on average, and a compound carries its elements' errors in proportion.", "The states at the Fermi level are averaged over about 0.1 eV.", "The formation energy is relative to fcc Sr (ferromagnetic in r²SCAN, unlike the real metal; the moments lower that metal by about 8 meV per Sr atom), hcp Ru, fcc Cu and diamond Ge.", "Our list of phases has no other structure of this formula, so none was compared."], "structure": {"cell": {"a": 4.119, "c": 11.206}, "sites": [["Sr", "2a", 0, 0, 0], ["Ru", "2c", 0, 0.5, 0.25], ["Cu", "2d", 0, 0.5, 0.75], ["Ge", "4e", 0, 0, 0.3673]], "relaxed_in": "r²SCAN", "before_relaxation": {"source": "a calculated one from the Open Quantum Materials Database", "space_group": "I-4m2", "cell": {"a": 4.223, "c": 10.781}, "sites": [["Sr", "2a", 0, 0, 0], ["Ru", "2c", 0, 0.5, 0.25], ["Cu", "2d", 0, 0.5, 0.75], ["Ge", "4e", 0, 0, 0.3694]]}}, "values": {"formation_energy_eV_per_atom": -0.395, "energy_above_hull_meV_per_atom": 81, "cohesive_energy_eV_per_atom": 4.34, "band_gap_eV": 0.0, "states_at_fermi_level_per_eV_per_atom": 0.63, "unenhanced_sommerfeld_coefficient_mJ_per_K2_per_mol_of_atoms": 1.49, "density_g_per_cm3": 6.94, "volume_Å3_per_atom": 19.01, "magnetic_order": "none", "dimensions_of_bonding": 3, "is_polar": false, "nearest_neighbours_Å": {"Cu–Ge": 2.44, "Ru–Ge": 2.44, "Sr–Ge": 3.27}, "neighbours": {"Sr": "8 Ge at 3.27 Å, 4 Ru at 3.48 Å and 4 Cu at 3.48 Å", "Ru": "4 Ge at 2.44 Å, 4 Cu at 2.91 Å and 4 Sr at 3.48 Å", "Cu": "4 Ge at 2.44 Å, 4 Ru at 2.91 Å and 4 Sr at 3.48 Å", "Ge": "2 Ru at 2.44 Å, 2 Cu at 2.44 Å, 1 Ge at 2.97 Å and 4 Sr at 3.27 Å"}, "lowest_mixture_of_other_formulas": [{"formula": "SrCu2Ge2", "space_group": "I4/mmm", "share_of_atoms": 0.5, "formation_energy_eV_per_atom": -0.403, "structure_is_from": "the Materials Project"}, {"formula": "SrRu2Ge2", "space_group": "Fddd", "share_of_atoms": 0.5, "formation_energy_eV_per_atom": -0.55, "structure_is_by_analogy": true}], "energy_above_that_mixture_meV_per_atom": 81}, "notes_on_the_results": {"notes": ["No lower state came from starting with parallel or opposed spins."]}, "run_times": {"relaxation_and_ground_state": ["The learned potential PET-MAD, first guess at the structure, which DFT may not use (5 atoms): 11 s on 4 vCPUs (Intel Xeon).", "r²SCAN single point, 10 runs: from 6 s (5 atoms, 400 k-points, light settings) to 58 s (10 atoms, 200 k-points, spin-polarised, light settings) on 4 vCPUs, summing to 3.0 min.", "r²SCAN single point (10 atoms, 288 k-points, spin-polarised, light settings): 40 s on 16 vCPUs (Intel Xeon).", "r²SCAN relaxation (5 atoms, 400 k-points, 6 steps): 11 s on 4 vCPUs (AMD EPYC).", "r²SCAN single point with band energies (5 atoms, 512 k-points, bands at 187 k-points): 34 s on 4 vCPUs (Intel Xeon).", "Together these used 27 vCPU-minutes."]}}